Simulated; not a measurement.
{"material": "A free film of β (C2/m) Ga2O3 with (010) faces, 10 layers of cations thick, at its crystal's own lattice, with 4 × (H2O taken up) on each face of the cell", "series": ["A free film of β (C2/m) Ga2O3 with (010) faces, 10 layers of cations thick, at its crystal's own lattice, with both faces ended alike. What changes is the ending.", "A free film of β (C2/m) Ga2O3 with (010) faces, 10 layers of cations thick, at its crystal's own lattice, with n × (H2O taken up) on each face of the cell. What changes is the number n."], "method": "Plane-wave PAW DFT in VASP 6.6.1, with static nuclei and a 600 eV cutoff, on a neutral periodic film of Ga40O68H16 with 14 Å of vacuum and a dipole correction. It was cut from the crystal's r²SCAN+rVV10 structure (indexed on a cell of 12.246, 3.042 and 5.813 Å at 90.0°, 103.8° and 90.0°), with a face of 5.813 × 12.242 Å at 76.3°. Energies are on a 3×1 k-mesh that is shifted off Γ. There is no vibrational energy, substrate or electrode. The learned potential PET-MAD, with an electrostatic term of ours, relaxed 2376 arrangements of a face on 4 cuts of the crystal, with the inside held, and then 112 whole films. With its steps, r²SCAN+rVV10 relaxed 6 structures, and this is the lowest that keeps the phase. The others ended +0.01, +0.03, +0.07, +0.09 and +0.10 eV from it. No larger cell was searched, and no other phase unless the film fell into it. Every atom was free, with no symmetry. The other functionals' values are single points on that structure and on its crystal's. By our own marks, a film keeps its phase if at most a twentieth of its middle layers' bonds break, as few are new, and as vectors they lie within 0.35 Å of the crystal's on average. A bond that moves by over 1.2 Å counts as broken.", "known_errors": ["r²SCAN+rVV10's adsorption energies of water, with no vibrations, against 10 heats measured on oxides' powders: 39% off on average (our mark is 25%), and 10 are too large in size; the changes between them are 59% off (mark 50%), and 26 of 33 go the right way. This missed our marks.", "r²SCAN+rVV10's adsorption energies of water and ammonia, with no vibrations, against 6 from thermal desorption off single faces of TiO2 and MgO: 24% off on average (our mark is 25%), and 5 are too large in size; the changes between them are 40% off (mark 50%), and 6 of 6 go the right way. This met our marks.", "r²SCAN+rVV10's surface energies with water, against 7 measured on powders: 62% off on average (our mark is 25%), and 0 are too large in size; the changes between them are 92% off (mark 50%), and 13 of 17 go the right way. This missed our marks.", "The crystals' ionisation energies in HSE06, one-shot or self-consistent, against 9 from photoemission on oxides and GaN: 7% off on average (our mark is 10%), and 3 are too large in size; the changes between them are 71% off (mark 50%), and 24 of 27 go the right way. This missed our marks.", "A search with twice the effort, from another seed, found a lower form, by over 0.02 J/m², in 3 of 34 films with an ending or moved ions that keep their phase. The largest gain was 0.09 J/m², or 8% of their mean surface energy.", "The records give the forms so found, but a film with no such start may have missed as much.", "With hydrogen on the faces, the levels depend on which of several nearly tied arrangements is lowest. In 33 of our first 94 watered films with several forms, those within 0.1 eV of each other differed by over 0.5 eV in the vacuum's step, and by up to 1.9 eV, or 30% of an ionisation energy.", "In PBEsol, Quantum ESPRESSO's energies for each area differ from VASP's by 1.1% on average, in 82 of our bare films.", "On average over the 11 of our bare Ga2O3 films that had both, one-shot HSE06 differs from self-consistent HSE06 by 0.3% in the energy for each area, +0.09 eV (+1.2%) in the ionisation energy and +0.02 eV (+0.5%) in the gap."], "doubts": ["It was cut through a plane of cations, which left at least one face grooved or stepped, with its outer plane only partly filled. Its layers here are equal groups of cations in order of their heights as cut, and one may span two planes."], "thickness_at_the_crystal's_density_nm": 1.52, "r²SCAN+rVV10_phase": "Of the 120 bonds that its middle has as cut, it has broken 0, and it has made 0 new. As vectors they lie 0.03 Å from the crystal's. The coordination there is 4.9. So it keeps its phase.", "energies": {"about": "The film's energy over that of its crystal and the gases, for the area of its two faces, so it's their mean. The cell takes up 8 H2O, as free molecules at 0 K.", "surface_energy_J_per_m2": {"r²SCAN+rVV10": 0.126, "r²SCAN": 0.024, "PBEsol": -0.07, "LDA": -0.221}, "the_compound's_usual_phase": "β (C2/m)", "the_film's_energy_over_that_phase's_crystal_and_the_gases_meV_per_cation": {"r²SCAN+rVV10": 27.3, "r²SCAN": 5.2, "PBEsol": -15.1, "LDA": -47.6}, "coverage": "5.79 × (H2O taken up) per nm²", "energy_of_the_change_from_the_bare_film_eV": {"for": "each (H2O taken up)", "r²SCAN+rVV10": -1.785, "r²SCAN": -1.622, "PBEsol": -1.545, "LDA": -1.984, "methods_agree_on_the_sign": "yes"}}, "r²SCAN+rVV10_stress": {"about": "The film's stress beyond its crystal's, as the mean of its two faces. It's positive where a face would shrink, and x is along the cell's first axis.", "surface_stress_N_per_m": {"xx": -0.26, "yy": -0.06, "xy": -0.39}}, "levels_eV": {"the_top's_vacuum_over_the_bottom's": {"r²SCAN+rVV10": 0.01, "r²SCAN": 0.01, "PBEsol": 0.01, "LDA": 0.01}}, "r²SCAN+rVV10_structure": {"about": "Coordinations are Hoppe's effective ones, with their weighted bond lengths. An anion's charge is Bader's, with its hydrogens'. A face's anions are those down to 1.2 Å under its outer layer of cations.", "space_group_within_0.05_A": "P-1", "its_cut_leaves_two_like_faces": true, "the_crystal": {"coordination": 4.9, "bond_A": 1.931, "bader_charge_e": 1.95, "anions": ["4 O on 3 cations at 1.89 Å, -1.30 e", "2 O on 4 cations at 2.01 Å, -1.30 e"]}, "layers_of_cations_from_the_top": {"coordination": [4.3, 4.8, 4.9, 4.9, 4.9, 4.9, 4.9, 4.9, 4.8, 4.3], "bond_A": [1.887, 1.923, 1.928, 1.929, 1.929, 1.929, 1.929, 1.928, 1.923, 1.887], "bader_charge_e": [1.94, 1.96, 1.96, 1.95, 1.95, 1.95, 1.95, 1.96, 1.96, 1.94]}, "each_face's_anions_and_any_foreign_ones_inside": {"top": ["4 O on 3 cations at 1.89 Å, -1.29 e", "1 O on 4 cations at 2.03 Å, -1.31 e", "4 OH on 1 cation at 1.85 Å, -0.65 e", "4 OH on 2 cations at 1.93 Å, -0.65 e"], "bottom": ["4 O on 3 cations at 1.89 Å, -1.29 e", "1 O on 4 cations at 2.03 Å, -1.31 e", "4 OH on 1 cation at 1.85 Å, -0.66 e", "4 OH on 2 cations at 1.93 Å, -0.65 e"]}, "cell_A": [[5.813, 0.0, 0.0], [2.898, 11.894, 0.0], [0.0, 0.0, 33.3]], "fractional_positions": {"H": "0.6287 0.9704 0.7901; 0.6256 0.3873 0.7702; 0.0174 0.8533 0.7448; 0.8292 0.2192 0.7436; 0.0427 0.4943 0.7376; 0.6732 0.5668 0.7261; 0.1864 0.9461 0.7038; 0.3623 0.7272 0.6996; 0.6374 0.2728 0.3005; 0.8134 0.0539 0.2963; 0.3266 0.4333 0.2741; 0.9569 0.5059 0.2626; 0.1707 0.7808 0.2565; 0.9825 0.1466 0.2553; 0.3737 0.6129 0.2300; 0.3695 0.0295 0.2099", "O": "0.5890 0.3149 0.7664; 0.7153 0.9544 0.7654; 0.7676 0.4917 0.7312; 0.2129 0.4884 0.7301; 0.8941 0.1518 0.7269; 0.3724 0.1707 0.7259; 0.0975 0.8341 0.7193; 0.2520 0.9933 0.6844; 0.4222 0.6587 0.6838; 0.1013 0.3223 0.6838; 0.7316 0.9917 0.6810; 0.8849 0.6771 0.6807; 0.5564 0.3358 0.6791; 0.7547 0.4975 0.6382; 0.9437 0.1600 0.6382; 0.2352 0.5008 0.6376; 0.6121 0.8248 0.6371; 0.3866 0.1707 0.6368; 0.0719 0.8331 0.6330; 0.4493 0.6625 0.5924; 0.1053 0.3264 0.5919; 0.7422 0.0019 0.5911; 0.2643 0.9968 0.5910; 0.8919 0.6729 0.5909; 0.5535 0.3347 0.5908; 0.9429 0.1651 0.5465; 0.2405 0.5038 0.5461; 0.7600 0.4956 0.5460; 0.3882 0.1737 0.5457; 0.6116 0.8260 0.5455; 0.0596 0.8335 0.5442; 0.4448 0.6647 0.5005; 0.1103 0.3275 0.5003; 0.7400 0.0032 0.5002; 0.2601 0.9968 0.4999; 0.8897 0.6725 0.4998; 0.5552 0.3353 0.4996; 0.9404 0.1665 0.4559; 0.3884 0.1740 0.4546; 0.6119 0.8263 0.4544; 0.2399 0.5043 0.4542; 0.7594 0.4962 0.4541; 0.0572 0.8350 0.4536; 0.4463 0.6654 0.4094; 0.1082 0.3271 0.4093; 0.7357 0.0033 0.4092; 0.2579 0.9981 0.4090; 0.8946 0.6736 0.4083; 0.5508 0.3376 0.4078; 0.9281 0.1670 0.3672; 0.6132 0.8293 0.3634; 0.3879 0.1753 0.3630; 0.7647 0.4992 0.3626; 0.0561 0.8401 0.3620; 0.2451 0.5025 0.3619; 0.4432 0.6643 0.3211; 0.1150 0.3230 0.3195; 0.2682 0.0083 0.3191; 0.8984 0.6778 0.3164; 0.5777 0.3414 0.3163; 0.7478 0.0067 0.3158; 0.9024 0.1659 0.2809; 0.6272 0.8294 0.2743; 0.1055 0.8483 0.2732; 0.7867 0.5117 0.2701; 0.2320 0.5084 0.2689; 0.2846 0.0457 0.2348; 0.4103 0.6852 0.2338", "Ga": "0.6594 0.0680 0.7293; 0.3749 0.3260 0.7249; 0.1375 0.1567 0.6862; 0.1799 0.5815 0.6847; 0.7931 0.4101 0.6842; 0.8749 0.8345 0.6778; 0.6608 0.6588 0.6381; 0.7003 0.0883 0.6374; 0.3038 0.9118 0.6369; 0.3389 0.3378 0.6357; 0.1529 0.1584 0.5924; 0.2063 0.5902 0.5922; 0.7909 0.4104 0.5921; 0.8479 0.8401 0.5893; 0.6568 0.6578 0.5461; 0.7026 0.0908 0.5459; 0.2972 0.9091 0.5454; 0.3436 0.3414 0.5452; 0.1547 0.1593 0.5011; 0.2047 0.5905 0.5002; 0.7953 0.4094 0.4999; 0.8454 0.8407 0.4991; 0.6563 0.6586 0.4550; 0.7029 0.0909 0.4547; 0.2974 0.9092 0.4542; 0.3432 0.3422 0.4540; 0.1521 0.1599 0.4109; 0.2090 0.5896 0.4080; 0.7938 0.4098 0.4079; 0.8471 0.8417 0.4077; 0.6609 0.6622 0.3645; 0.6962 0.0882 0.3633; 0.2996 0.9118 0.3627; 0.3393 0.3412 0.3620; 0.1250 0.1655 0.3223; 0.2065 0.5899 0.3159; 0.8200 0.4185 0.3155; 0.8623 0.8434 0.3140; 0.6245 0.6741 0.2753; 0.3403 0.9321 0.2708"}}, "notes_on_the_results": {"doubts": ["The bare film that its change counts from lies on another cut of the crystal, so that change includes rearranging the film from one cut to the other."]}, "run_times": ["a crystal's r²SCAN+rVV10 relaxation in VASP, with steps from PET-MAD (10 atoms): 616 s on 16 vCPUs (AMD EPYC).", "a search of the faces with the learned potential PET-MAD, 12 runs (100 to 124 atoms): 266 to 1,573 s each on 16 vCPUs (AMD EPYC, Intel Xeon).", "a film's r²SCAN+rVV10 relaxation in VASP, with steps from PET-MAD, 16 runs (100 to 124 atoms): 1,239 to 3,933 s each on 32 vCPUs (AMD EPYC, Intel Xeon).", "relaxations with the learned potential PET-MAD, 6 runs (100 to 124 atoms): 37 to 95 s each on 8 vCPUs (AMD EPYC, Intel Xeon).", "a film's single points in VASP, in r²SCAN+rVV10, r²SCAN, PBEsol and the LDA, with Bader's charges by critic2, 2 runs (100 to 124 atoms): 3,242 to 5,722 s each on 32 vCPUs (AMD EPYC).", "a crystal's single points in VASP, in r²SCAN+rVV10, r²SCAN, PBEsol and the LDA, with Bader's charges by critic2 (10 atoms): 716 s on 8 vCPUs (AMD EPYC).", "a crystal's single points in VASP, in r²SCAN+rVV10, r²SCAN, PBEsol and the LDA, with Bader's charges by critic2 (10 atoms): 281 s on 16 vCPUs (Intel Xeon).", "a molecule's r²SCAN+rVV10 relaxation in VASP, and its single points in the other functionals (3 atoms): 457 s on 16 vCPUs (AMD EPYC).", "a crystal's one-shot HSE06 single point in VASP, after one in r²SCAN+rVV10, 2 runs (10 atoms): 464 to 1,780 s each on 16 vCPUs (AMD EPYC)."]}